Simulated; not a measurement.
{"formula": "PbICl", "space_group": "Pnma", "property": "core-level binding energy in X-ray photoemission", "of": {"line": "Pb 4f7/2"}, "method": {"name": "HSE06 without the valence electrons' spin–orbit coupling, with a core electron taken out of one atom in a supercell of 48 atoms, and the valence electrons relaxed (ΔSCF)", "program": "dft", "known_error": "In our tests without moments, this calculation in HSE06 put 15 measured lines of elements past Ti too low by 0.4 to 2.8 eV, so only differences between one element's crystals should be set against measurements."}, "notes": ["The hole leaves the supercell charged. The DFT code adds 0.28 eV for its periodic images, with the electrons' permittivity of 6.3 to 7.0 that it gives in r²SCAN.", "Counted from the valence band's top, an energy tells as much of that top as of the atom's charge, and a spectrum that is counted from the Fermi level would lie higher.", "If the valence band's top is mainly of the p states of I, spin–orbit coupling would raise it, and the energy with it, by tenths of an eV.", "The energies are the calculation's own, with no measured line to set their scale. In the supercell, the DFT code's search for a lower state of the electrons was off. Satellites, vibrations and surfaces are left out.", "The remaining notes are on the crystal's structure and ground state.", "Without spin–orbit coupling, the gap in r²SCAN+rVV10 of a halide of Tl or Pb is typically about 10% too narrow.", "With spin–orbit coupling a gap in r²SCAN+rVV10 is usually too narrow, so it needn't be nearer the real one than the gap without."], "caution": "The crystal's structure or ground state is in some doubt; see the notes after the results.", "structure": {"cell": {"a": 8.177, "b": 4.59, "c": 9.634}, "sites": [["Pb", "4c", 0.2069, 0.25, 0.1237], ["I", "4c", 0.4689, 0.25, 0.8304], ["Cl", "4c", 0.3598, 0.25, 0.4405]], "relaxed_in": "r²SCAN+rVV10", "starting_structure": "a calculated one from the Materials Project"}, "values": {"binding_energy_from_the_valence_band_top_eV": 135.48, "counted_from": "the valence band's top"}, "ground_state": {"method": "r²SCAN+rVV10", "program": "dft", "energy_above_hull_meV_per_atom": 0, "magnetic_order": "none"}, "notes_on_the_results": {"notes": ["The same calculation in plain r²SCAN gives 136.94 eV. Part of that difference is the core's own, and alike in all of the element's crystals.", "The remaining notes are on the crystal's structure and ground state.", "Learned potentials relaxed some other structures of this formula and put them higher, and DFT didn't calculate them, so one may still be lower."]}, "run_times": {"this_property": ["HSE06 single point (12 atoms, 16 k-points): 21 s on 16 vCPUs (AMD EPYC).", "r²SCAN DFPT permittivity and Born charges with their ground state (12 atoms, 45 k-points, further k-points of its own for the field's response): 21 s on 16 vCPUs (AMD EPYC).", "pydefect, image-charge correction: 2 s on 4 vCPUs (AMD EPYC).", "HSE06 ΔSCF core-level binding energy from a ground state and a spin-polarised core-hole run (48 atoms, 4 k-points): 20 min on 32 vCPUs (Intel Xeon).", "r²SCAN+rVV10 single point (12 atoms, 16 k-points): 10 s on 4 vCPUs (AMD EPYC).", "r²SCAN single point (12 atoms, 16 k-points): 9 s on 4 vCPUs (AMD EPYC).", "r²SCAN ΔSCF core-level binding energy from a ground state and a spin-polarised core-hole run (48 atoms, 4 k-points): 97 s on 16 vCPUs (AMD EPYC).", "Together these used 11 vCPU-hours."]}}